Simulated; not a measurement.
{"formula": "NbS2I2", "space_group": "C2/m", "property": "electric field gradients and quadrupole couplings", "method": {"name": "r²SCAN+rVV10", "program": "dft", "known_error": "In our tests on 74 crystals, 83 quadrupole couplings of various elements lay typically 10% from the measured ones, and within 25% four times in five, though small ones can be far off."}, "notes": ["The gradients are for atoms at rest. Vzz is the tensor's principal value of largest size. A coupling is the size of eQVzz/h, for the isotope's tabulated quadrupole moment Q (Stone, IAEA, INDC(NDS)-0833, 2021). A site's number counts its element's sites in the structure's order.", "Spin–orbit coupling is left out, which can move the gradients at and beside I. In our tests it moved some heavy elements' by next to nothing, and Bi's in Bi₂Se₃ by over half.", "The remaining notes are on the crystal's structure and ground state.", "The gap in r²SCAN+rVV10 is typically 20 to 30% too narrow, by our tests."], "values": {"sites": {"Nb": {"Vzz_1e21_V_per_m2": 6.99, "asymmetry": 0.15, "isotope": "93Nb", "quadrupole_coupling_size_MHz": 54.1, "highest_NQR_line_MHz": 9.0}, "S1": {"Vzz_1e21_V_per_m2": 17.4, "asymmetry": 0.15, "isotope": "33S", "quadrupole_coupling_size_MHz": 29.2, "highest_NQR_line_MHz": 14.6}, "S2": {"Vzz_1e21_V_per_m2": 18.8, "asymmetry": 0.13, "isotope": "33S", "quadrupole_coupling_size_MHz": 31.6, "highest_NQR_line_MHz": 15.9}, "I": {"Vzz_1e21_V_per_m2": -40.8, "asymmetry": 0.71, "Vzz_axis": "at 89° to its shortest bond (to Nb)", "isotope": "127I", "quadrupole_coupling_size_MHz": 678, "highest_NQR_line_MHz": 188}}}, "structure": {"cell": {"a": 7.127, "b": 11.694, "c": 7.342, "beta": 108.71}, "sites": [["Nb", "4g", 0, 0.1216, 0], ["S", "4i", 0.1228, 0, 0.2932], ["S", "4i", 0.299, 0, 0.1261], ["I", "8j", 0.2422, 0.1979, 0.7618]], "relaxed_in": "r²SCAN+rVV10", "starting_structure": "a calculated one, made by putting other elements into a structure from the Materials Project or the Crystallography Open Database and relaxing it with the learned potential PET-OMat"}, "ground_state": {"method": "r²SCAN+rVV10", "program": "dft", "energy_above_hull_meV_per_atom": 0, "magnetic_order": "none"}, "notes_on_the_results": {"notes": ["By Löwdin's projections, I's p orbital along the axis of Vzz holds 1.92 electrons, and the two across it 1.65 each on average. These counts move charge from anions to cations, so they compare only between sites with like neighbours, and to about 0.03 electron. In our tests such counts followed large changes of a gradient, but not always those of about 10%."]}, "run_times": {"this_property": ["r²SCAN+rVV10 single point with electric field gradients (10 atoms, 160 k-points): 8 s on 16 vCPUs (Intel Xeon).", "r²SCAN+rVV10 single point (10 atoms, 160 k-points): 22 s on 16 vCPUs (Intel Xeon).", "Together these used 8.0 vCPU-minutes."]}}